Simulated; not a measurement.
{"property": "binding energies and charge levels of a defect pair", "host": "zinc-blende AlAs", "formula": "AlAs", "space_group": "F-43m", "defect": "Si on a site of Al next to an interstitial H", "symbol": "Si_Al–H_i", "method": "The defects' values and the gaps are calculated by DFT, and not measured. The main ones are the hybrid HSE06's, with r²SCAN's beside them where those were obtained. The program is the DFT code (and for some runs version 0.2.0), a plane-wave PAW code, at 420 eV, with one mean-value k-point in each supercell. In every functional the cell is held at r²SCAN's lattice, and the host's sites and the distances between them are r²SCAN's. At each charge r²SCAN relaxed many starts in the small cell (sites, bonds made or broken, spins and random moves), and the best of those in the main cell. HSE06 then relaxed the best few at the charges that might be stable, with further starts where a carrier might settle on one atom. In the main cell the lowest states' energies add r²SCAN's change from that k-point to a 2×2×2 mesh. Charged cells have Kumagai and Oba's correction (Phys. Rev. B 89, 195205), by our own code, with the static permittivity. Band edges are the perfect crystal's in the same functional, a hybrid's from a coarse mesh plus r²SCAN's change to a fine one, and they aren't shifted to the measured gap. As a check of the size, r²SCAN's lowest structures were relaxed again in the large cell. There is no spin–orbit coupling, dispersion term or vibrational energy. Each run's spin is collinear and fixed. Open shells with no net spin were tried only on dangling bonds in a covalent crystal, or where some moments had turned over by themselves. Holes on separate anions were mostly tried only with parallel spins, so their net spin is undecided.", "known_error": "Against 60 measured levels of pairs, most of them in Si and none a deep one in an oxide, this method's HSE06 missed by 0.09 eV on average and by at most 0.42, so close levels or spins may be in the wrong order, and 14 of the 60 came out metastable or at or beyond a band's edge. Against 18 measured binding energies HSE06 missed by 0.21 eV on average and by at most 0.74, nearly always binding too strongly. Other functionals' values weren't checked against measurements. Levels in wide-gap oxides and nitrides are probably less sure, since they move with the share of exact exchange. The large cell moved about 95% of r²SCAN's levels and bindings by 0.09 eV or less, though it tends to move a layered host's further. Searching 61 defects again, with three times the random moves, found a lower state in HSE06 for 5 of them, by 0.2 to 0.5 eV, and at 7 of 183 stable charges.", "definitions": "The two parts are nearest neighbours of their kinds of site, and an interstitial lies beside its partner or on an atom beside it. A binding energy is the separate parts' energy less the pair's, so it's positive where they attract. At a fixed charge the parts share it in the cheapest way that their counted states allow, which may leave a hole (h⁺) or an electron (e⁻) to the crystal. At a given Fermi level each has its own stable charge, and electrons come and go at that level. A neutral defect is the lowest of its neutral state and its charged ones with their carriers given to the crystal, at the band's edge or self-trapped. Each charge has the lowest sites, shape and spin that were found for it, so a level may join states on unlike sites. Levels are thermodynamic. Stable charges, structures and unlabelled values are HSE06's. A level at or just beyond an edge is of a localised state, and may lie inside the real gap, above all where HSE06's is too narrow. Another functional's values are for the same charges, from its own valence band, and may lie outside its own gap. They're left out where no such state was obtained in it, or its lowest isn't counted. A state isn't counted if a carrier has over 30% of its weight spread on the far half of the atoms, so shallow, hydrogen-like levels are missing, and such a donor or acceptor shows as charged across the gap. Nor is one in which the host breaks down at an extreme charge, by joining its anions with more holes than the parts bring or by further atoms leaving their sites, though most that have a milder charge's shape do count, as do most pairs with v_O at +2. Such states weren't searched in full. A state's energy is its cell's less the perfect cell's, with its electrons exchanged at the valence band's top and no reservoir for its atoms. Its nearest atoms are in Å from its middle. An atom's moment is the spin in its share of the cell, which can be a neighbour's dangling bond's. A small v is a vacancy.", "notes_with_values_in_HSE06_unless_they_name_another_method": [], "band_gap_eV": {"HSE06": 2.09, "r2SCAN": 1.82}, "binding_energies": {"at_fixed_charge": [{"reaction": "Si_Al(+1) + H_i(+1) → Si_Al–H_i(+2)", "binding_eV": {"HSE06": -0.35, "r2SCAN": -0.35, "r2SCAN_in_the_large_cell": -0.34}}, {"reaction": "Si_Al(+1) + H_i(-1) → Si_Al–H_i(0)", "binding_eV": {"HSE06": 0.68, "r2SCAN": 0.68, "r2SCAN_in_the_large_cell": 0.68}}], "by_fermi_level_in_HSE06": [{"fermi_level": "the valence band's top", "reaction": "Si_Al(+1) + H_i(+1) → Si_Al–H_i(+2)", "binding_eV": {"HSE06": -0.35}}, {"fermi_level": "mid-gap", "reaction": "Si_Al(+1) + H_i(-1) → Si_Al–H_i(0)", "binding_eV": {"HSE06": 0.68}}, {"fermi_level": "the conduction band's bottom", "reaction": "Si_Al(+1) + H_i(-1) → Si_Al–H_i(0)", "binding_eV": {"HSE06": 0.68}}], "between_neutral_defects_in_HSE06": {"binding_eV": {"HSE06": 2.29}, "with_their_carriers_in_the_crystal": ["Si_Al(+1)"]}}, "stable_charges_in_HSE06": [2, 0], "charge_transition_levels": [{"transition": "(+2/0)", "above_valence_band_eV": {"HSE06": 0.53, "r2SCAN": 0.3, "r2SCAN_in_the_large_cell": 0.31}, "below_conduction_band_in_HSE06_eV": 1.56}], "levels_of_metastable_charges_between": [{"transition": "(+2/+1)", "above_valence_band_eV": {"HSE06": 0.84, "r2SCAN": 0.56}, "below_conduction_band_in_HSE06_eV": 1.25}, {"transition": "(+1/0)", "above_valence_band_eV": {"HSE06": 0.21, "r2SCAN": 0.04}, "below_conduction_band_in_HSE06_eV": 1.88}], "parts_alone": {"Si_Al": {"stable_charges_in_HSE06": [1], "charge_transition_levels": [], "levels_at_or_just_beyond_an_edge_in_HSE06": [{"transition": "(+1/-1)", "above_valence_band_eV": {"HSE06": 2.14, "r2SCAN": 1.92, "r2SCAN_in_the_large_cell": 1.92}, "below_conduction_band_in_HSE06_eV": -0.05}]}, "H_i": {"stable_charges_in_HSE06": [1, -1], "charge_transition_levels": [{"transition": "(+1/-1)", "above_valence_band_eV": {"HSE06": 1.04, "r2SCAN": 0.81, "r2SCAN_in_the_large_cell": 0.82}, "below_conduction_band_in_HSE06_eV": 1.05}], "levels_of_metastable_charges_between": [{"transition": "(+1/0)", "above_valence_band_eV": {"HSE06": 1.6, "r2SCAN": 1.32, "r2SCAN_in_the_large_cell": 1.32}, "below_conduction_band_in_HSE06_eV": 0.49}, {"transition": "(0/-1)", "above_valence_band_eV": {"HSE06": 0.47, "r2SCAN": 0.31, "r2SCAN_in_the_large_cell": 0.31}, "below_conduction_band_in_HSE06_eV": 1.62}]}}, "states": [{"method": "HSE06, with r²SCAN's change to the finer mesh in its energy", "charge": 2, "stable_for_fermi_levels_eV": [0.0, 0.53], "net_spin_μB": 0, "structure": "One H lies between the sites, with 1 As at 1.54 Å. One Si lies on a 4-fold site of Al, with 4 As at 2.37 to 2.40 Å and 1 H at 2.93 Å. Those two atoms are 2.93 Å apart. Of the host's other atoms, these have drawn apart: Al–As from 2.46 to 3.41 Å.", "energy_eV": {"HSE06": -113.349}, "of_which_Kumagai_Oba_correction_eV": 0.468, "nearest_atoms": ["H 0.26 1.03 1.01", "Si -0.26 -1.03 -1.01", "As 1.34 0.24 0.26", "Al -0.55 2.24 2.27", "As 1.16 -2.37 -2.35", "As -1.62 0.45 -2.30", "As -1.62 -2.32 0.47", "As -1.70 3.39 0.50", "As -1.70 0.47 3.41", "Al 2.67 1.97 -1.02", "Al 2.67 -1.04 2.00"], "next_state_found": {"method": "HSE06", "higher_by_eV": {"HSE06": 0.43}, "net_spin_μB": 0, "structure": "One Si lies 0.44 Å from a 4-fold site of Al, with 1 H at 1.70 Å and 3 As at 2.34 Å. One H lies between the sites, with 1 As at 1.62 Å and 1 Si at 1.70 Å. Those two atoms are 1.70 Å apart."}}, {"method": "HSE06, with r²SCAN's change to the finer mesh in its energy", "charge": 1, "stable_for_fermi_levels_eV": null, "net_spin_μB": 1, "structure": "One Si lies 0.40 Å from a 4-fold site of Al, with 1 H at 1.54 Å and 3 As at 2.36 Å. One H lies between the sites, with 1 Si at 1.54 Å and 1 As at 1.88 Å. Those two atoms are 1.54 Å apart. Its largest moments, in μB, are 0.46 on As, 0.14 on H and 0.12 on Si.", "energy_eV": {"HSE06": -112.504}, "of_which_Kumagai_Oba_correction_eV": 0.122}, {"method": "HSE06, with r²SCAN's change to the finer mesh in its energy", "charge": 0, "stable_for_fermi_levels_eV": [0.53, 2.09], "net_spin_μB": 0, "structure": "One H lies between the sites, with 1 Si at 1.56 Å, 3 Al at 2.54 to 2.55 Å and 6 As at 2.75 to 3.00 Å. One Si lies 0.65 Å from a 4-fold site of Al, with 1 H at 1.56 Å and 4 As at 2.38 to 2.83 Å. Those two atoms are 1.56 Å apart.", "energy_eV": {"HSE06": -112.296}, "of_which_Kumagai_Oba_correction_eV": 0, "nearest_atoms": ["H 0.45 -0.45 0.45", "Si -0.45 0.45 -0.45", "As -2.30 -0.61 0.61", "As 0.61 2.30 0.61", "As 0.61 -0.61 -2.30", "Al 2.01 0.81 2.01", "Al -0.81 -2.01 2.01", "Al 2.01 -2.01 -0.81", "As -2.08 2.08 -2.09", "As 0.59 -0.59 3.45", "As 3.45 -0.59 0.59", "As 0.59 -3.45 0.59"], "next_state_found": {"method": "HSE06, with r²SCAN's change to the finer mesh in its energy", "higher_by_eV": {"HSE06": 0.29}, "net_spin_μB": 0, "structure": "One H lies between the sites, with 2 Al at 1.89 to 1.90 Å. One Si lies on a 4-fold site of Al, with 4 As at 2.39 to 2.40 Å and 1 H at 2.68 Å. Those two atoms are 2.68 Å apart."}}], "search": {"charges_tried": [-2, -1, 0, 1, 2, 3, 4], "r2SCAN_relaxations_in_the_small_cell": 329, "r2SCAN_relaxations_in_the_main_cell": 28, "HSE06_relaxations": 11}, "host_crystal": {"lattice": "relaxed in r²SCAN", "primitive_cell_Å": ["2.8390 -2.8390 0.0000", "-2.8390 0.0000 -2.8389", "2.8390 2.8390 0.0000"], "atoms_Å": ["Al 0.0000 0.0000 0.0000", "As 1.4195 -1.4195 -1.4195"], "static_permittivity_in_r2SCAN_xx_yy_zz": [10.2, 10.2, 10.2], "supercells": {"small": {"atoms": 64, "nearest_image_Å": 11.4}, "main": {"atoms": 216, "nearest_image_Å": 17.0, "matrix": [[-3, -6, -3], [-3, 0, 3], [-3, 0, -3]], "k_point": [0.23, -0.23, -0.25]}, "large": {"atoms": 512, "nearest_image_Å": 22.7}}}, "run_times": ["search of many r²SCAN relaxations, four at a time, in the small cell, 11 runs (64 to 65 atoms): 549 to 1,485 s each on 16 vCPUs (AMD EPYC).", "r²SCAN relaxation, in the main cell, 29 runs: 5 to 16 s each on one H100.", "HSE06 band edges, in the primitive cell (2 atoms): 7 s on 32 vCPUs (AMD EPYC).", "r²SCAN band edges, in the primitive cell, 2 runs (2 atoms): 5 to 24 s each on 32 vCPUs (AMD EPYC).", "HSE06 relaxation, in the main cell, 12 runs: 11 to 43 s each on one H100.", "r²SCAN single point, in the main cell on 2×2×2 k-points, 14 runs: 8 to 15 s each on one H100.", "r²SCAN single point, in the main cell, 5 runs: 4 to 7 s each on one H100.", "r²SCAN relaxation, in the large cell, 3 runs: 11 to 17 s each on one H100."]}